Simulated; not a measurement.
{"material": "amorphous SiO₂/largely crystalline HfO₂ with an oxide layer of B", "family": "dipole layers between amorphous silica and largely crystalline hafnia", "design": {"dopant": "B", "codopant": null, "share": 50}, "added_cations_1e14_per_cm2": {"B": 7.26}, "method": "Learned potentials made this structure. NEP89 quenched the two films, and PET-MAD relaxed them, and then, with every mass set to 25 u, melted the middle of the stack at 5000 K, held it at 3200 K for 4.5 ps, cooled it to 1400 K in 9 ps and then to 100 K, and relaxed it. r²SCAN at 500 eV (PAW, Γ point, dipole correction) then relaxed it for up to 12 steps, towards 0.12 eV/Å. Atoms tagged 0 stayed where the potentials put them, and those tagged 2 moved as one body. A threshold shift is the vacuum step of a blank, which is the same stack with a layer of HfO₂, less this stack's.", "check_against_measurements": "This method missed its check: for six elements, differences between mean shifts were 0.32 V off, where 0.25 was allowed and predicting no change gives 0.44. That supports a large change's direction, and not its size. The other quantities are unchecked. No measured shift was compared for B.", "limits": "There is no silicon channel, gate metal or fixed charge, and the layer was put at the interface by hand. The potentials have no explicit long-range electrostatics. PET-MAD's energies favour large dipoles more than r²SCAN's do, so it probably exaggerates differences between layers. The slab's free faces can set its gap.", "note": "This is one small glass. Its step scatters by about 0.8 V from glass to glass, so only the mean of many is a prediction. A state's shares are as the DFT code divides it among the atoms, and another division would give other shares.", "caution": "Some of these results are doubtful; see the notes after them.", "zero_of_the_shifts": "The blank only adds HfO₂ to HfO₂, which should shift nothing, yet its vacuum step lies 0.26 ± 0.05 V from that of the stack with no layer, for an unknown cause. So the zero of these shifts is unsure by about that much, and those from the blank were mostly more negative than the measured ones. This layer's mean shift is negative from the blank and positive from the stack with no layer, so the calculation doesn't show which way it moves a threshold.", "threshold_shift_of_all_cells_V": {"mean": -0.07, "standard_error": 0.08, "cells": 127, "mean_from_the_stack_with_no_layer": 0.189}, "r2SCAN": {"vacuum_step_hafnia_less_silica_eV": -0.724, "slab_gap_eV": 4.126, "highest_filled_state_shares": {"O": 0.95, "Si": 0.0, "Hf": 0.05, "B": 0.0}, "lowest_empty_state_shares": {"O": 0.41, "Si": 0.03, "Hf": 0.52, "B": 0.04}, "threshold_shift_V": -0.894, "largest_force_left_eV_per_angstrom": 0.09, "dopants": {"B": {"effective_coordination_number": 2.94, "oxygen_bond_angstrom": 1.368, "share_of_its_oxygens_on_Si": 0.26, "share_of_its_oxygens_on_Hf": 0.53}}, "Si_O_Si_bridges": 45, "oxygens_on_one_Si": 6, "O_O_bonds": 0}, "structure_from_the_learned_potentials": {"cell_angstrom": [10.5, 10.5, 29.0], "elements": "O O O O Si O Si O O O O O Si O O Si Si Si O Si Si O O O Si O Si O O Si O O O Si O O O O O Si Si O O Si O O O O O Si Si O O O O O O Si Si O Si O O O Si Si O O Si O O Si O O Hf Hf O O O O O O O O O Hf Hf O Hf O Hf Hf Hf Hf O O Hf O Hf O O O O O O O O Hf Hf O Hf Hf Hf O O O Hf O O O O O O Hf O Hf O O O O O O Hf Hf O O O Hf O O O O Hf Hf O O B O O O O O O B B B O O B B O B O B", "tags": "10110000110111101011100100001110110111110001000101110100000011100101001011211212112221121211122221221211121222221122222121121111121221211112221211111111111111111111", "positions_angstrom": [[3.708, 8.501, 10.379], [8.443, 6.073, 7.958], [7.415, 4.48, 13.114], [4.906, 10.288, 11.849], [9.724, 2.888, 8.44], [2.887, 0.908, 8.144], [4.263, 3.494, 7.112], [10.034, 6.24, 5.948], [0.919, 9.26, 10.124], [9.952, 0.354, 11.683], [4.219, 4.968, 6.445], [9.794, 6.782, 10.213], [3.611, 1.772, 9.35], [3.732, 8.39, 13.14], [2.422, 6.305, 10.869], [7.697, 0.242, 5.969], [2.589, 2.493, 12.118], [8.454, 5.959, 6.325], [7.305, 1.15, 11.404], [3.579, 5.454, 11.726], [3.548, 7.129, 14.165], [3.634, 6.554, 8.307], [2.22, 6.694, 6.142], [9.742, 0.249, 17.892], [1.938, 1.7, 7.058], [7.77, 4.581, 5.735], [6.352, 8.117, 6.229], [4.83, 7.526, 6.085], [8.002, 4.972, 10.515], [5.985, 0.366, 10.762], [9.096, 2.945, 11.882], [3.028, 2.708, 6.356], [8.918, 8.916, 9.172], [9.031, 5.597, 9.391], [8.655, 2.882, 7.252], [9.207, 1.821, 9.57], [7.678, 9.56, 13.199], [3.915, 5.842, 13.246], [2.642, 1.743, 10.663], [8.918, 1.519, 11.13], [7.491, 9.409, 8.612], [9.236, 10.458, 5.526], [0.541, 7.594, 8.043], [0.603, 9.668, 11.648], [6.641, 9.567, 5.497], [3.904, 3.24, 8.704], [10.012, 4.357, 9.074], [6.608, 9.665, 9.923], [6.643, 8.289, 7.812], [3.629, 6.925, 9.897], [8.566, 4.475, 11.972], [2.123, 10.018, 12.123], [7.672, 0.173, 7.603], [0.071, 8.268, 12.33], [0.144, 10.117, 7.81], [0.609, 8.67, 5.642], [5.844, 3.1, 6.941], [0.024, 8.908, 8.891], [0.727, 7.261, 6.443], [7.322, 1.73, 5.417], [9.624, 7.05, 11.818], [3.175, 3.923, 11.728], [4.753, 5.982, 10.678], [1.306, 0.767, 5.886], [0.179, 10.134, 6.18], [3.584, 9.294, 11.823], [0.671, 2.4, 7.858], [9.744, 5.527, 12.439], [3.73, 6.478, 6.709], [7.495, 7.1, 5.683], [5.102, 1.284, 9.772], [7.357, 3.101, 6.324], [7.851, 4.768, 19.078], [0.385, 9.732, 16.05], [7.538, 7.077, 23.155], [1.023, 3.424, 19.374], [9.906, 2.684, 14.466], [8.685, 1.827, 23.583], [1.464, 9.146, 18.112], [9.012, 3.578, 21.77], [3.356, 1.684, 16.323], [2.018, 1.476, 18.913], [3.435, 5.324, 23.58], [1.038, 3.574, 21.577], [0.999, 8.826, 23.535], [0.546, 0.138, 19.358], [1.538, 5.36, 15.994], [8.687, 8.825, 23.583], [6.509, 3.43, 19.485], [6.286, 3.579, 21.57], [4.237, 10.49, 16.036], [3.772, 2.206, 18.177], [0.875, 7.236, 19.162], [7.538, 3.577, 23.156], [3.441, 8.831, 23.579], [6.245, 8.828, 23.524], [4.877, 8.829, 22.05], [0.469, 3.974, 17.54], [10.129, 8.828, 22.061], [3.44, 1.828, 23.579], [8.791, 4.283, 16.001], [3.757, 3.577, 21.762], [4.72, 7.472, 15.262], [8.103, 7.484, 12.157], [5.343, 5.298, 19.99], [3.761, 7.078, 21.77], [7.485, 1.703, 19.183], [4.877, 1.829, 22.049], [7.541, 0.076, 23.156], [0.996, 1.829, 23.538], [10.128, 1.828, 22.062], [2.29, 3.576, 23.16], [6.235, 0.247, 19.432], [6.148, 8.787, 19.675], [9.01, 7.08, 21.764], [6.24, 5.328, 23.527], [2.29, 7.077, 23.16], [6.287, 7.076, 21.568], [1.04, 7.08, 21.576], [2.729, 6.739, 19.013], [3.76, 0.08, 21.763], [3.297, 4.988, 16.553], [4.98, 0.333, 17.834], [2.295, 0.077, 23.161], [5.34, 1.062, 14.547], [6.814, 6.901, 19.332], [4.947, 1.786, 19.951], [10.255, 1.921, 19.993], [5.288, 3.572, 17.931], [0.993, 5.332, 23.528], [6.758, 7.542, 14.073], [8.683, 5.33, 23.579], [4.874, 5.327, 22.052], [4.121, 5.52, 18.278], [6.244, 1.83, 23.523], [5.652, 6.696, 17.821], [0.011, 5.34, 19.739], [9.304, 5.274, 17.797], [10.371, 8.818, 20.019], [9.013, 0.077, 21.77], [1.039, 0.076, 21.58], [6.288, 0.076, 21.57], [7.311, 0.347, 14.581], [10.124, 5.33, 22.055], [2.697, 9.334, 16.091], [7.586, 2.637, 14.627], [4.789, 2.039, 13.75], [0.397, 6.558, 17.266], [2.127, 6.892, 14.84], [1.128, 2.452, 12.816], [5.546, 3.128, 13.419], [2.929, 3.875, 19.06], [6.096, 9.386, 15.466], [9.797, 10.352, 16.619], [1.515, 9.37, 16.751], [8.87, 3.293, 15.117], [1.279, 4.127, 14.485], [3.573, 1.821, 13.228], [6.828, 3.433, 13.741], [0.63, 3.106, 13.941], [8.549, 7.068, 18.366], [5.884, 8.103, 14.962], [8.724, 0.131, 15.801], [7.526, 8.205, 13.148]]}, "structure_after_r2SCAN": {"cell_angstrom": [10.5, 10.5, 29.0], "elements": "O O O O Si O Si O O O O O Si O O Si Si Si O Si Si O O O Si O Si O O Si O O O Si O O O O O Si Si O O Si O O O O O Si Si O O O O O O Si Si O Si O O O Si Si O O Si O O Si O O Hf Hf O O O O O O O O O Hf Hf O Hf O Hf Hf Hf Hf O O Hf O Hf O O O O O O O O Hf Hf O Hf Hf Hf O O O Hf O O O O O O Hf O Hf O O O O O O Hf Hf O O O Hf O O O O Hf Hf O O B O O O O O O B B B O O B B O B O B", "tags": "10110000110111101011100100001110110111110001000101110100000011100101001011211212112221121211122221221211121222221122222121121111121221211112221211111111111111111111", "positions_angstrom": [[3.707, 8.49, 10.377], [8.443, 6.073, 7.958], [7.496, 4.454, 13.17], [4.934, 10.272, 11.828], [9.724, 2.888, 8.44], [2.887, 0.908, 8.144], [4.263, 3.494, 7.112], [10.034, 6.24, 5.948], [0.917, 9.275, 10.12], [9.99, 0.378, 11.685], [4.219, 4.968, 6.445], [9.853, 6.771, 10.194], [3.642, 1.763, 9.339], [3.755, 8.379, 13.139], [2.499, 6.249, 10.891], [7.697, 0.242, 5.969], [2.726, 2.48, 12.133], [8.454, 5.959, 6.325], [7.329, 1.154, 11.391], [3.704, 5.439, 11.726], [3.665, 7.115, 14.175], [3.634, 6.554, 8.307], [2.22, 6.694, 6.142], [9.982, 0.051, 17.994], [1.938, 1.7, 7.058], [7.77, 4.581, 5.735], [6.352, 8.117, 6.229], [4.83, 7.526, 6.085], [8.019, 5.0, 10.536], [6.008, 0.369, 10.755], [9.13, 2.964, 11.86], [3.028, 2.708, 6.356], [8.918, 8.901, 9.161], [9.041, 5.603, 9.393], [8.655, 2.882, 7.252], [9.219, 1.817, 9.564], [7.86, 9.586, 13.25], [4.06, 5.852, 13.232], [2.724, 1.734, 10.677], [8.942, 1.531, 11.127], [7.491, 9.409, 8.612], [9.236, 10.458, 5.526], [0.541, 7.594, 8.043], [0.634, 9.684, 11.65], [6.641, 9.567, 5.497], [3.904, 3.24, 8.704], [10.012, 4.357, 9.074], [6.63, 9.66, 9.931], [6.643, 8.289, 7.812], [3.662, 6.915, 9.899], [8.599, 4.491, 11.986], [2.158, 10.025, 12.108], [7.672, 0.173, 7.603], [0.127, 8.272, 12.324], [0.144, 10.117, 7.81], [0.609, 8.67, 5.642], [5.844, 3.1, 6.941], [0.024, 8.908, 8.891], [0.727, 7.261, 6.443], [7.322, 1.73, 5.417], [9.673, 7.068, 11.79], [3.371, 3.89, 11.74], [4.832, 6.006, 10.648], [1.306, 0.767, 5.886], [0.179, 10.134, 6.18], [3.61, 9.282, 11.826], [0.671, 2.4, 7.858], [9.757, 5.565, 12.452], [3.73, 6.478, 6.709], [7.495, 7.1, 5.683], [5.138, 1.27, 9.735], [7.357, 3.101, 6.324], [8.228, 4.554, 19.148], [0.518, 9.604, 16.06], [7.982, 6.867, 23.195], [1.362, 3.244, 19.404], [10.016, 2.648, 14.412], [9.13, 1.617, 23.622], [1.738, 8.992, 18.059], [9.456, 3.369, 21.81], [3.674, 1.582, 16.371], [2.36, 1.282, 18.94], [3.879, 5.114, 23.62], [1.482, 3.364, 21.617], [1.443, 8.617, 23.575], [0.885, -0.055, 19.386], [1.838, 5.199, 16.072], [9.131, 8.615, 23.623], [6.874, 3.217, 19.514], [6.73, 3.369, 21.61], [4.446, 10.36, 16.051], [4.115, 2.021, 18.245], [1.269, 7.043, 19.208], [7.982, 3.367, 23.196], [3.885, 8.621, 23.619], [6.689, 8.619, 23.564], [5.321, 8.619, 22.089], [0.786, 3.811, 17.567], [10.573, 8.618, 22.1], [3.884, 1.618, 23.618], [9.014, 4.214, 16.038], [4.201, 3.367, 21.802], [4.85, 7.513, 15.249], [8.16, 7.57, 12.042], [5.712, 5.097, 20.005], [4.206, 6.868, 21.81], [7.772, 1.47, 19.126], [5.321, 1.619, 22.089], [7.985, -0.134, 23.196], [1.44, 1.619, 23.577], [10.573, 1.618, 22.102], [2.735, 3.366, 23.199], [6.527, 0.025, 19.445], [6.363, 8.566, 19.763], [9.454, 6.87, 21.804], [6.685, 5.118, 23.567], [2.735, 6.867, 23.2], [6.732, 6.866, 21.608], [1.484, 6.87, 21.616], [3.121, 6.574, 19.018], [4.205, -0.13, 21.802], [3.626, 4.852, 16.548], [5.242, 0.12, 17.852], [2.74, -0.133, 23.201], [5.488, 0.94, 14.505], [7.119, 6.708, 19.378], [5.309, 1.59, 19.986], [10.623, 1.733, 20.028], [5.633, 3.383, 17.967], [1.437, 5.122, 23.568], [6.814, 7.554, 13.943], [9.127, 5.12, 23.619], [5.318, 5.117, 22.091], [4.482, 5.32, 18.279], [6.689, 1.62, 23.563], [6.006, 6.5, 17.824], [0.396, 5.159, 19.783], [9.612, 5.133, 17.848], [10.788, 8.616, 20.062], [9.458, -0.133, 21.81], [1.483, -0.134, 21.62], [6.732, -0.133, 21.61], [7.503, 0.324, 14.669], [10.569, 5.121, 22.095], [2.84, 9.31, 15.987], [7.712, 2.625, 14.695], [4.911, 1.967, 13.787], [0.718, 6.39, 17.34], [2.299, 6.79, 14.916], [1.245, 2.465, 12.782], [5.645, 3.092, 13.525], [3.265, 3.695, 19.08], [6.34, 9.322, 15.498], [9.974, 10.231, 16.7], [1.69, 9.261, 16.707], [9.022, 3.25, 15.131], [1.45, 4.024, 14.54], [3.69, 1.783, 13.248], [6.93, 3.407, 13.817], [0.762, 3.064, 13.939], [8.85, 6.903, 18.421], [6.034, 8.09, 14.923], [8.89, 0.102, 15.917], [7.623, 8.249, 13.084]]}, "notes_on_the_results": {"known_limit": "The melt's height was fixed by an assumed volume for each oxide, mostly near its crystal's, so the added thickness largely repeats that input, and says little about which volumes suit a glass. Also, the blank's own HfO₂ opens about two Si–O–Si bridges a cell, and leaves about four more oxygens on one Si, so a gain in bridges against the blank needn't mean that a layer makes any. "}, "run_times": ["melt and quench of 2 cells with the learned potential PET-MAD, 64 runs (164 atoms): 2,351 to 4,803 s each on 4 vCPUs (AMD EPYC, Intel Xeon).", "r²SCAN relaxation, 128 runs (164 atoms): 96 to 655 s each on 16 vCPUs (AMD EPYC, Intel Xeon).", "HSE06 single point, 4 runs (164 atoms): 414 to 902 s each on 16 vCPUs (AMD EPYC, Intel Xeon)."]}